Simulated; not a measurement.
{"formula": "CoPt2Sn4", "space_group": "R-3m", "property": "plasma frequency and Fermi velocity", "method": {"name": "r²SCAN", "program": "The DFT code and BoltzTraP2 26.3.1", "known_error": "In our tests on 28 metals, its plasma frequencies missed the measured ones by 13% in the median and were mostly too high, most of all in the magnets Fe and FeSn, at 1.7 and 2.6 times the measured."}, "notes": ["BoltzTraP2 interpolated the bands from 1403 irreducible k-points. The sums over the Fermi surface are at 300 K, without spin–orbit coupling, averaged over magnetic domains. The plasma frequency is Drude's, unscreened. All electrons are taken to have one mean free path λ, which isn't calculated. Correlations that make electrons heavier are left out.", "These are the figures of the magnetic order that is given, and can change much with that order.", "The remaining notes are on the crystal's structure and ground state.", "r²SCAN puts the magnetic metals Cr, Fe and Co too low in energy beside many of their compounds, so one that has been made can seem unstable, most of all where that element is among its competing phases.", "r²SCAN can give a metal moments that are too large, or that the real one lacks, and can choose the wrong order."], "caution": "The crystal's structure or ground state is in some doubt; see the notes after the results.", "structure": {"cell": {"a": 4.29, "c": 27.047}, "sites": [["Co", "3a", 0, 0, 0], ["Pt", "6c", 0, 0, 0.094], ["Sn", "6c", 0, 0, 0.2012], ["Sn", "6c", 0, 0, 0.3761]], "relaxed_in": "r²SCAN", "starting_structure": "a calculated one from the Alexandria database"}, "values": {"plasma_frequency_eV": 3.82, "rms_fermi_velocity_1e5_m_per_s": 5.98, "resistivity_times_mean_free_path_1e-16_ohm_m2": 21.8, "lowest_plasma_frequency_eV": 2.24, "highest_plasma_frequency_eV": 4.4, "resistivity_times_mean_free_path_along_best_axis_1e-16_ohm_m2": 16.8, "resistivity_times_mean_free_path_along_worst_axis_1e-16_ohm_m2": 52.9}, "ground_state": {"method": "r²SCAN", "program": "dft", "energy_above_hull_meV_per_atom": 57, "magnetic_order": "antiferromagnetic"}, "notes_on_the_results": {"notes": ["The plasma frequency is 4.40 eV in the ab plane and 2.24 along c, with a root mean square of 3.82. On their own k-mesh, these sums have 0.32 states per eV and atom at the Fermi level.", "The resistivity times λ is 16.8 × 10⁻¹⁶ Ω m² in the ab plane and 52.9 along c, with a harmonic mean of 21.8.", "The remaining notes are on the crystal's structure and ground state.", "In its magnetic order, a distortion shifts atoms by up to 0.01 Å, which is averaged out in the structure that is given."]}, "run_times": {"this_property": ["r²SCAN single point with band energies, 9 runs (14 atoms, 360 k-points, spin-polarised): from 50 s (bands at 69 k-points) to 1.9 min (bands at 320 k-points) on 16 vCPUs (AMD EPYC), summing to 13 min.", "BoltzTraP2, band interpolation and Boltzmann transport, 4 runs (14 atoms, 16 bands): from 5 s (69 irreducible k-points) to 12 s (1,403 irreducible k-points) on 4 vCPUs, summing to 30 s.", "Together these used 3.5 vCPU-hours."]}}